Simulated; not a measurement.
{"material": "amorphous SiO₂/largely crystalline HfO₂ with an oxide layer of 75% Nb and 25% Ge", "family": "dipole layers between amorphous silica and largely crystalline hafnia", "design": {"dopant": "Ge", "codopant": "Nb", "share": 75}, "added_cations_1e14_per_cm2": {"Ge": 1.81, "Nb": 5.44}, "method": "Learned potentials made this structure. NEP89 quenched the two films, and PET-MAD relaxed them, and then, with every mass set to 25 u, melted the middle of the stack at 5000 K, held it at 3200 K for 4.5 ps, cooled it to 1400 K in 9 ps and then to 100 K, and relaxed it. r²SCAN at 500 eV (PAW, Γ point, dipole correction) then relaxed it for up to 12 steps, towards 0.12 eV/Å. Atoms tagged 0 stayed where the potentials put them, and those tagged 2 moved as one body. The undoped stacks' and crystalline oxides' values were calculated beforehand in the DFT code, with the same PAW files. A threshold shift is the vacuum step of a blank, which is the same stack with a layer of HfO₂, less this stack's.", "check_against_measurements": "This method missed its check: for six elements, differences between mean shifts were 0.32 V off, where 0.25 was allowed and predicting no change gives 0.44. That supports a large change's direction, and not its size. The other quantities are unchecked. No measured shift was compared for Ge. No measured shift was compared for Nb.", "limits": "There is no silicon channel, gate metal or fixed charge, and the layer was put at the interface by hand. The potentials have no explicit long-range electrostatics. PET-MAD's energies favour large dipoles more than r²SCAN's do, so it probably exaggerates differences between layers. The slab's free faces can set its gap. The melt's height is fixed by an assumed volume for each oxide, which the added thickness mostly repeats.", "note": "This is one small glass. Its step scatters from glass to glass by 0.6 to 1.2 V, depending on the layer, so only the mean of many is a prediction. A state's shares are as the DFT code divides it among the atoms, and another division would give other shares.", "zero_of_the_shifts": "The blank only adds HfO₂ to HfO₂, which should shift nothing, yet its vacuum step lies 0.26 ± 0.05 V from that of the stack with no layer, for an unknown cause. So the zero of these shifts is unsure by about that much, and those from the blank were mostly more negative than the measured ones. This layer's mean shift is negative from the blank and positive from the stack with no layer, so the calculation doesn't show which way it moves a threshold.", "threshold_shift_of_all_cells_V": {"mean": -0.16, "standard_error": 0.061, "cells": 126, "mean_from_the_stack_with_no_layer": 0.1}, "r2SCAN": {"vacuum_step_hafnia_less_silica_eV": -1.826, "slab_gap_eV": 3.498, "highest_filled_state_shares": {"O": 0.95, "Si": 0.0, "Hf": 0.04, "Ge": 0.0, "Nb": 0.0}, "lowest_empty_state_shares": {"O": 0.31, "Si": 0.01, "Hf": 0.02, "Ge": 0.01, "Nb": 0.65}, "threshold_shift_V": 0.001, "largest_force_left_eV_per_angstrom": 0.198, "dopants": {"Ge": {"effective_coordination_number": 3.9, "oxygen_bond_angstrom": 1.751, "share_of_its_oxygens_on_Si": 0.12, "share_of_its_oxygens_on_Hf": 0.38}, "Nb": {"effective_coordination_number": 4.48, "oxygen_bond_angstrom": 1.9, "share_of_its_oxygens_on_Si": 0.29, "share_of_its_oxygens_on_Hf": 0.46}}, "Si_O_Si_bridges": 42, "oxygens_on_one_Si": 12, "O_O_bonds": 0}, "structure_from_the_learned_potentials": {"cell_angstrom": [10.5, 10.5, 30.0], "elements": "O Si O O O O O O Si Si O O O Si O O O Si O O Si O O O Si Si O Si Si Si Si O O O O O O Si Si O Si O Si O O O O O Si Si O O O Si O O O Si O O Si O Si O O Si Si O O O O O Hf O O O Hf O O O O O O O O O Hf O Hf O O O O O O O Hf O O O O O Hf O Hf O O O Hf O Hf Hf Hf O O O Hf O Hf Hf O O O Hf Hf O Hf O Hf O O Hf O O O Hf O Hf Hf Hf O Hf O O O Ge O O Nb Nb Nb O O O O O O Nb O Nb O Ge O O Nb O O O O O O", "tags": "110000110001111101010001101100011000100010010101110001001001010101101000212111222211222212122122111221111212222212121111211221222122111112122111111111111111111111111111111", "positions_angstrom": [[9.31, 3.85, 12.741], [0.757, 1.107, 9.518], [7.84, 9.416, 5.9], [8.157, 5.403, 7.689], [1.144, 0.239, 6.146], [3.814, 4.537, 5.887], [5.729, 8.797, 10.495], [6.796, 0.864, 9.907], [5.002, 1.686, 6.422], [2.759, 5.348, 6.85], [5.724, 2.92, 5.676], [4.873, 1.843, 12.425], [4.335, 0.427, 10.136], [4.223, 1.859, 10.946], [9.832, 6.419, 12.158], [7.59, 7.407, 11.469], [7.448, 3.324, 9.197], [9.922, 4.905, 11.632], [1.737, 1.59, 8.268], [2.755, 2.477, 11.096], [8.158, 5.497, 6.061], [0.932, 2.723, 5.948], [3.029, 6.828, 6.268], [9.234, 4.887, 10.144], [2.277, 8.761, 15.235], [9.995, 9.21, 8.952], [9.799, 8.394, 10.31], [10.197, 3.005, 13.873], [6.322, 9.556, 6.466], [4.019, 7.942, 6.884], [8.679, 4.283, 8.739], [5.515, 6.058, 10.173], [1.016, 4.511, 11.567], [1.177, 5.092, 6.748], [6.14, 9.698, 8.084], [0.122, 8.522, 5.903], [0.828, 2.23, 12.938], [4.744, 5.787, 8.746], [5.435, 4.437, 6.13], [9.903, 0.354, 9.001], [5.991, 7.332, 11.143], [5.652, 0.36, 5.805], [0.051, 3.935, 6.526], [4.668, 4.622, 13.163], [9.838, 3.474, 7.921], [5.118, 2.976, 10.183], [8.956, 8.503, 7.939], [1.32, 0.112, 10.72], [1.278, 2.915, 11.522], [6.27, 2.288, 9.279], [4.578, 7.365, 8.32], [5.369, 8.294, 6.052], [9.338, 4.465, 5.572], [9.145, 7.791, 11.678], [8.583, 6.984, 5.661], [2.973, 9.179, 6.793], [0.297, 2.422, 10.325], [1.333, 9.26, 6.75], [5.412, 1.902, 7.967], [1.501, 4.411, 18.747], [9.041, 8.372, 6.318], [8.536, 7.701, 16.102], [1.845, 1.586, 6.649], [9.684, 8.968, 12.691], [5.596, 4.886, 7.693], [5.011, 3.053, 13.487], [5.73, 10.142, 9.621], [3.397, 1.702, 6.239], [1.842, 8.095, 11.937], [3.217, 5.222, 8.432], [0.969, 8.95, 8.307], [6.674, 5.241, 5.432], [6.429, 7.746, 24.142], [3.894, 6.091, 20.93], [10.385, 6.008, 24.515], [1.378, 7.698, 18.548], [5.21, 0.526, 20.435], [6.562, 3.502, 19.58], [2.327, 9.504, 24.562], [5.132, 9.495, 24.512], [2.646, 4.248, 22.738], [10.426, 4.259, 22.552], [3.901, 7.695, 18.879], [9.334, 6.029, 20.938], [2.328, 5.998, 24.556], [7.902, 0.749, 22.751], [6.428, 0.747, 24.138], [7.574, 9.5, 24.568], [0.04, 4.394, 20.428], [10.432, 0.75, 22.555], [5.987, 6.542, 15.302], [10.378, 2.511, 24.506], [2.651, 0.749, 22.747], [3.256, 2.666, 17.242], [5.182, 7.74, 22.553], [7.904, 7.753, 22.757], [9.792, 1.011, 16.618], [3.99, 9.461, 20.831], [5.976, 1.369, 16.076], [5.175, 4.245, 22.546], [2.322, 2.503, 24.557], [5.424, 9.046, 16.077], [2.683, 9.374, 18.678], [9.337, 9.52, 20.976], [10.273, 4.178, 16.817], [10.434, 7.765, 22.562], [7.363, 9.772, 17.431], [7.898, 4.255, 22.745], [3.766, 5.998, 23.029], [7.569, 2.5, 24.557], [9.016, 6.003, 23.041], [1.178, 4.252, 24.135], [2.622, 6.096, 19.226], [5.181, 0.742, 22.55], [0.518, 2.318, 17.206], [5.131, 5.991, 24.507], [5.31, 7.662, 20.344], [1.298, 6.101, 20.668], [0.013, 7.729, 20.408], [8.236, 2.497, 19.237], [5.127, 2.498, 24.504], [6.997, 0.948, 19.7], [3.509, 5.283, 15.581], [1.184, 7.753, 24.145], [1.178, 0.752, 24.14], [6.533, 9.22, 20.516], [3.767, 9.499, 23.034], [7.574, 5.996, 24.566], [9.011, 2.504, 23.032], [0.004, 9.729, 16.923], [10.384, 9.511, 24.526], [3.762, 2.499, 23.027], [4.18, 2.381, 20.689], [9.536, 0.729, 18.979], [9.383, 4.081, 18.79], [8.112, 9.668, 19.365], [1.244, 2.637, 20.615], [6.424, 4.248, 24.134], [0.448, 0.72, 20.476], [9.02, 9.504, 23.046], [2.652, 7.751, 22.75], [2.691, 2.753, 19.114], [2.114, 0.801, 19.122], [9.245, 2.566, 20.956], [6.39, 5.955, 20.604], [3.957, 3.666, 16.066], [3.965, 2.652, 14.653], [5.226, 7.145, 12.558], [10.262, 7.816, 16.922], [5.331, 4.473, 20.483], [7.071, 3.05, 15.828], [8.15, 2.036, 17.233], [4.678, 0.041, 18.448], [2.724, 9.385, 16.661], [5.676, 3.994, 16.567], [9.287, 8.095, 18.79], [3.401, 7.772, 14.544], [6.716, 7.761, 16.625], [0.995, 7.779, 15.488], [1.032, 9.526, 12.341], [9.39, 1.874, 14.779], [5.744, 10.497, 17.029], [4.043, 4.505, 19.064], [0.062, 6.027, 17.244], [4.518, 6.312, 14.163], [1.801, 9.854, 14.095], [6.572, 3.07, 14.01], [6.432, 7.364, 18.352], [0.384, 4.018, 14.919], [8.391, 4.335, 16.077], [1.3, 9.375, 20.395]]}, "structure_after_r2SCAN": {"cell_angstrom": [10.5, 10.5, 30.0], "elements": "O Si O O O O O O Si Si O O O Si O O O Si O O Si O O O Si Si O Si Si Si Si O O O O O O Si Si O Si O Si O O O O O Si Si O O O Si O O O Si O O Si O Si O O Si Si O O O O O Hf O O O Hf O O O O O O O O O Hf O Hf O O O O O O O Hf O O O O O Hf O Hf O O O Hf O Hf Hf Hf O O O Hf O Hf Hf O O O Hf Hf O Hf O Hf O O Hf O O O Hf O Hf Hf Hf O Hf O O O Ge O O Nb Nb Nb O O O O O O Nb O Nb O Ge O O Nb O O O O O O", "tags": "110000110001111101010001101100011000100010010101110001001001010101101000212111222211222212122122111221111212222212121111211221222122111112122111111111111111111111111111111", "positions_angstrom": [[9.379, 3.844, 12.719], [0.739, 1.139, 9.498], [7.84, 9.416, 5.9], [8.157, 5.403, 7.689], [1.144, 0.239, 6.146], [3.814, 4.537, 5.887], [5.648, 8.815, 10.48], [6.773, 0.849, 9.918], [5.002, 1.686, 6.422], [2.759, 5.348, 6.85], [5.724, 2.92, 5.676], [4.629, 1.843, 12.354], [4.283, 0.447, 10.031], [4.14, 1.879, 10.823], [9.76, 6.429, 12.165], [7.56, 7.458, 11.393], [7.448, 3.324, 9.197], [9.91, 4.935, 11.606], [1.737, 1.59, 8.268], [2.709, 2.585, 10.828], [8.158, 5.497, 6.061], [0.932, 2.723, 5.948], [3.029, 6.828, 6.268], [9.202, 4.916, 10.135], [2.156, 8.833, 14.992], [9.995, 9.21, 8.952], [9.843, 8.446, 10.349], [10.321, 3.015, 13.817], [6.322, 9.556, 6.466], [4.019, 7.942, 6.884], [8.679, 4.283, 8.739], [5.511, 6.059, 10.169], [1.004, 4.593, 11.452], [1.177, 5.092, 6.748], [6.14, 9.698, 8.084], [0.122, 8.522, 5.903], [0.978, 2.337, 12.861], [4.744, 5.787, 8.746], [5.435, 4.437, 6.13], [9.903, 0.354, 9.001], [5.96, 7.355, 11.106], [5.652, 0.36, 5.805], [0.051, 3.935, 6.526], [4.442, 4.687, 13.011], [9.838, 3.474, 7.921], [5.138, 2.979, 10.177], [8.956, 8.503, 7.939], [1.36, 0.157, 10.662], [1.282, 3.001, 11.405], [6.281, 2.278, 9.278], [4.578, 7.365, 8.32], [5.369, 8.294, 6.052], [9.338, 4.465, 5.572], [9.1, 7.811, 11.681], [8.583, 6.984, 5.661], [2.973, 9.179, 6.793], [0.228, 2.437, 10.305], [1.333, 9.26, 6.75], [5.412, 1.902, 7.967], [1.095, 4.585, 18.395], [9.041, 8.372, 6.318], [8.336, 8.091, 15.818], [1.845, 1.586, 6.649], [9.604, 8.98, 12.702], [5.596, 4.886, 7.693], [4.798, 3.116, 13.333], [5.691, 10.15, 9.597], [3.397, 1.702, 6.239], [1.747, 8.058, 11.825], [3.217, 5.222, 8.432], [0.969, 8.95, 8.307], [6.674, 5.241, 5.432], [6.013, 7.855, 23.869], [3.508, 6.205, 20.674], [9.969, 6.117, 24.243], [1.054, 7.738, 18.265], [4.8, 0.662, 20.151], [6.182, 3.52, 19.448], [1.911, 9.613, 24.29], [4.716, 9.604, 24.239], [2.229, 4.358, 22.466], [10.01, 4.368, 22.279], [3.558, 7.797, 18.625], [8.924, 6.143, 20.667], [1.911, 6.107, 24.284], [7.485, 0.858, 22.478], [6.011, 0.856, 23.866], [7.157, 9.609, 24.296], [-0.376, 4.507, 20.168], [10.016, 0.86, 22.282], [5.836, 6.662, 15.25], [9.961, 2.62, 24.233], [2.235, 0.858, 22.475], [3.166, 2.648, 17.07], [4.766, 7.85, 22.281], [7.488, 7.863, 22.485], [9.71, 1.056, 16.585], [3.591, 9.589, 20.55], [5.772, 1.538, 15.843], [4.759, 4.354, 22.273], [1.905, 2.612, 24.285], [5.268, 9.218, 15.75], [2.3, 9.474, 18.357], [8.917, 9.6, 20.702], [10.084, 4.266, 16.681], [10.018, 7.874, 22.29], [7.162, 10.031, 17.131], [7.482, 4.364, 22.473], [3.349, 6.107, 22.756], [7.152, 2.609, 24.284], [8.6, 6.113, 22.769], [0.762, 4.361, 23.863], [2.281, 6.204, 18.979], [4.764, 0.851, 22.278], [0.392, 2.396, 17.262], [4.714, 6.1, 24.235], [4.942, 7.817, 20.103], [0.908, 6.181, 20.396], [-0.364, 7.828, 20.147], [7.861, 2.55, 18.965], [4.71, 2.608, 24.232], [6.595, 1.005, 19.338], [3.396, 5.364, 15.5], [0.767, 7.863, 23.873], [0.762, 0.862, 23.867], [6.118, 9.401, 20.43], [3.351, 9.608, 22.761], [7.157, 6.106, 24.294], [8.595, 2.613, 22.759], [0.133, 9.862, 17.001], [9.967, 9.621, 24.254], [3.346, 2.608, 22.755], [3.742, 2.507, 20.433], [9.171, 0.794, 18.751], [8.986, 4.179, 18.533], [7.627, 9.664, 19.123], [0.809, 2.754, 20.314], [6.007, 4.357, 23.861], [0.08, 0.784, 20.232], [8.604, 9.613, 22.773], [2.236, 7.86, 22.478], [2.216, 2.835, 18.77], [1.833, 0.865, 18.973], [8.813, 2.678, 20.692], [5.971, 6.057, 20.229], [3.835, 3.733, 15.945], [3.78, 2.746, 14.522], [5.216, 7.182, 12.53], [10.054, 7.986, 16.699], [4.916, 4.561, 20.207], [6.914, 3.176, 15.581], [8.031, 2.178, 16.943], [4.381, 0.089, 18.163], [2.658, 9.448, 16.385], [5.555, 4.105, 16.418], [8.993, 8.235, 18.504], [3.234, 7.786, 14.338], [6.546, 8.007, 16.408], [0.808, 7.952, 15.283], [0.94, 9.506, 12.179], [9.567, 1.838, 14.688], [5.486, 10.66, 16.77], [3.637, 4.599, 18.785], [-0.398, 6.181, 16.919], [4.38, 6.346, 14.058], [1.752, 9.941, 13.864], [6.385, 3.17, 13.771], [6.267, 7.878, 18.248], [0.444, 4.037, 14.9], [8.284, 4.4, 15.706], [0.911, 9.439, 20.134]]}, "run_times": ["melt and quench of 2 cells with the learned potential PET-MAD, 64 runs (171 atoms): 3,231 to 6,951 s each on 4 vCPUs (AMD EPYC).", "r²SCAN relaxation, 127 runs (171 atoms): 97 to 907 s each on 16 vCPUs (AMD EPYC, Intel Xeon).", "HSE06 single point, 4 runs (171 atoms): 388 to 1,281 s each on 16 vCPUs (AMD EPYC, Intel Xeon)."]}